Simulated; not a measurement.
{"material": "amorphous SiO₂/largely crystalline HfO₂ with an oxide layer of 50% Be and 50% Y", "family": "dipole layers between amorphous silica and largely crystalline hafnia", "design": {"dopant": "Be", "codopant": "Y", "share": 50}, "added_cations_1e14_per_cm2": {"Be": 3.63, "Y": 3.63}, "method": "Learned potentials made this structure. NEP89 quenched the two films, and PET-MAD relaxed them, and then, with every mass set to 25 u, melted the middle of the stack at 5000 K, held it at 3200 K for 4.5 ps, cooled it to 1400 K in 9 ps and then to 100 K, and relaxed it. r²SCAN at 500 eV (PAW, Γ point, dipole correction) then relaxed it for up to 12 steps, towards 0.12 eV/Å. Atoms tagged 0 stayed where the potentials put them, and those tagged 2 moved as one body. The undoped stacks' and crystalline oxides' values were calculated beforehand in the DFT code, with the same PAW files. A threshold shift is the vacuum step of a blank, which is the same stack with a layer of HfO₂, less this stack's.", "check_against_measurements": "This method missed its check: for six elements, differences between mean shifts were 0.32 V off, where 0.25 was allowed and predicting no change gives 0.44. That supports a large change's direction, and not its size. The other quantities are unchecked. No measured shift was compared for Be. Measured with Y alone, in other stacks: −0.14 V for 0.1 nm of its oxide, and −0.22 V for 0.7 nm (Zheng et al., IEEE Transactions on Electron Devices, 2022).", "limits": "There is no silicon channel, gate metal or fixed charge, and the layer was put at the interface by hand. The potentials have no explicit long-range electrostatics. PET-MAD's energies favour large dipoles more than r²SCAN's do, so it probably exaggerates differences between layers. The slab's free faces can set its gap. The melt's height is fixed by an assumed volume for each oxide, which the added thickness mostly repeats.", "note": "This is one small glass. Its step scatters from glass to glass by 0.6 to 1.2 V, depending on the layer, so only the mean of many is a prediction. A state's shares are as the DFT code divides it among the atoms, and another division would give other shares.", "zero_of_the_shifts": "The blank only adds HfO₂ to HfO₂, which should shift nothing, yet its vacuum step lies 0.26 ± 0.05 V from that of the stack with no layer, for an unknown cause. So the zero of these shifts is unsure by about that much, and those from the blank were mostly more negative than the measured ones. This layer's mean shift is negative from the blank and positive from the stack with no layer, so the calculation doesn't show which way it moves a threshold.", "threshold_shift_of_all_cells_V": {"mean": -0.148, "standard_error": 0.07, "cells": 128, "mean_from_the_stack_with_no_layer": 0.117}, "r2SCAN": {"vacuum_step_hafnia_less_silica_eV": -0.51, "slab_gap_eV": 4.164, "highest_filled_state_shares": {"Si": 0.0, "O": 0.95, "Hf": 0.05, "Be": 0.0, "Y": 0.0}, "lowest_empty_state_shares": {"Si": 0.07, "O": 0.58, "Hf": 0.26, "Be": 0.03, "Y": 0.06}, "threshold_shift_V": -1.091, "largest_force_left_eV_per_angstrom": 0.073, "dopants": {"Be": {"effective_coordination_number": 2.93, "oxygen_bond_angstrom": 1.547, "share_of_its_oxygens_on_Si": 0.36, "share_of_its_oxygens_on_Hf": 0.64}, "Y": {"effective_coordination_number": 5.07, "oxygen_bond_angstrom": 2.252, "share_of_its_oxygens_on_Si": 0.37, "share_of_its_oxygens_on_Hf": 0.74}}, "Si_O_Si_bridges": 42, "oxygens_on_one_Si": 12, "O_O_bonds": 0}, "structure_from_the_learned_potentials": {"cell_angstrom": [10.5, 10.5, 28.0], "elements": "Si Si Si Si O Si O O O O O O O O Si O Si O O O O Si Si O Si O Si Si O Si O Si O O Si O O Si Si O Si O O O Si O Si O O O O O O O O Si O O O Si O O O O O O Si O O O Si O O O O Hf Hf Hf O O Hf O Hf O Hf O O Hf O O Hf Hf O O Hf Hf O O Hf Hf O O O O Hf O O Hf O Hf O O Hf O O O O O O O Hf O O O O Hf Hf O O O O O Hf Hf O O O O O O O O Hf Hf Be O Be O O Be Be O Y O O Y O O O Y O Y", "tags": "101101010100101010011001100100000010100100011100110111110010110101011110122222222111122111122121111111221112212121212212111211212211122212122222111111111111111111", "positions_angstrom": [[5.965, 1.284, 10.626], [0.029, 0.477, 6.052], [3.28, 1.232, 12.292], [1.27, 1.044, 9.731], [0.359, 4.674, 5.413], [8.929, 2.365, 10.892], [9.82, 3.483, 7.435], [8.42, 3.456, 9.797], [0.684, 6.24, 7.622], [7.864, 7.287, 11.018], [0.181, 1.954, 5.4], [3.672, 9.9, 7.704], [10.381, 7.532, 9.842], [10.15, 7.222, 5.424], [4.644, 3.872, 9.322], [7.643, 7.976, 5.502], [10.347, 6.164, 8.981], [6.54, 6.491, 7.3], [8.519, 3.264, 5.132], [5.617, 0.237, 9.401], [6.262, 7.449, 14.378], [5.299, 6.483, 8.312], [2.772, 0.63, 7.103], [3.228, 0.004, 13.386], [8.079, 8.904, 11.011], [7.267, 3.893, 7.354], [9.726, 9.904, 8.573], [2.234, 5.266, 10.496], [4.418, 3.445, 7.803], [9.18, 8.419, 5.928], [9.658, 9.838, 5.252], [4.358, 3.107, 6.233], [4.987, 6.878, 5.221], [2.139, 1.494, 8.331], [8.77, 0.097, 15.356], [1.559, 10.446, 6.26], [7.562, 1.458, 11.028], [0.732, 6.16, 5.992], [6.57, 6.749, 5.711], [5.296, 8.044, 8.827], [3.713, 6.039, 5.884], [9.44, 8.628, 7.547], [3.912, 6.239, 7.488], [5.499, 2.771, 10.113], [4.617, 9.505, 8.999], [2.751, 6.766, 10.107], [8.556, 4.02, 8.309], [9.779, 0.637, 7.496], [8.474, 9.73, 9.602], [6.792, 9.539, 11.738], [2.232, 6.563, 5.491], [10.368, 1.801, 10.303], [5.429, 5.315, 9.425], [0.033, 6.656, 12.296], [7.877, 3.421, 15.233], [0.114, 7.996, 11.432], [7.074, 5.351, 5.061], [8.817, 5.601, 8.632], [9.145, 3.234, 12.282], [9.993, 3.36, 5.824], [0.683, 5.094, 9.973], [2.324, 1.05, 10.961], [3.708, 4.437, 5.536], [0.662, 10.071, 9.342], [3.584, 1.677, 6.144], [2.502, 5.174, 12.111], [7.146, 3.866, 5.73], [3.138, 4.084, 9.89], [3.712, 9.284, 10.337], [9.514, 9.113, 11.824], [2.979, 8.067, 11.064], [5.812, 2.971, 5.499], [10.429, 4.147, 16.163], [0.702, 6.591, 22.886], [7.705, 6.59, 22.879], [4.204, 10.472, 21.408], [5.954, 2.636, 22.509], [7.704, 10.473, 21.41], [5.954, 4.107, 21.116], [9.456, 6.635, 20.923], [9.453, 2.636, 22.516], [5.12, 0.966, 16.906], [1.112, 5.89, 15.472], [9.247, 6.407, 16.933], [6.201, 6.789, 18.729], [5.955, 6.634, 20.923], [9.455, 4.107, 21.125], [9.687, 3.204, 14.357], [2.329, 10.378, 16.199], [2.63, 8.567, 18.042], [5.799, 1.422, 18.875], [7.705, 5.221, 21.406], [7.7, 3.784, 22.936], [0.632, 5.537, 19.277], [0.704, 5.223, 21.412], [4.083, 9.74, 17.317], [9.859, 2.884, 18.222], [7.756, 5.375, 19.209], [3.649, 3.978, 17.701], [0.872, 9.362, 17.207], [9.72, 1.236, 14.602], [4.184, 9.016, 15.241], [2.451, 1.387, 20.926], [2.453, 9.36, 21.125], [9.43, 1.062, 18.759], [7.704, 8.016, 18.878], [9.529, 0.055, 16.876], [0.702, 10.474, 21.412], [5.956, 1.384, 20.926], [8.028, 7.139, 15.373], [2.45, 6.638, 20.928], [8.78, 5.789, 14.182], [4.204, 5.222, 21.407], [2.932, 2.637, 12.939], [4.206, 6.588, 22.882], [2.874, 6.184, 14.483], [9.453, 9.358, 21.12], [4.205, 3.781, 22.934], [0.565, 0.059, 19.064], [5.955, 9.356, 21.119], [6.256, 2.326, 15.88], [7.62, 0.407, 19.294], [0.821, 7.815, 15.865], [0.703, 1.341, 22.887], [2.438, 5.756, 17.023], [9.341, 6.912, 18.896], [2.454, 2.635, 22.512], [7.101, 2.529, 17.624], [7.702, 9.032, 22.936], [0.701, 9.033, 22.937], [4.11, 5.73, 19.04], [0.425, 8.009, 18.675], [2.18, 6.756, 18.844], [2.453, 7.886, 22.513], [4.205, 9.03, 22.936], [0.704, 3.784, 22.939], [0.91, 4.245, 13.931], [7.704, 1.341, 22.885], [4.438, 10.456, 19.205], [4.203, 1.339, 22.881], [2.454, 4.108, 21.123], [9.453, 1.387, 20.929], [5.954, 7.884, 22.509], [9.453, 7.885, 22.509], [2.129, 3.907, 13.062], [5.156, 8.053, 17.545], [0.587, 3.318, 17.372], [4.653, 2.984, 19.019], [1.586, 8.628, 11.622], [3.065, 6.339, 13.004], [3.009, 9.997, 14.844], [4.833, 3.813, 16.09], [4.689, 6.808, 15.727], [2.032, 3.008, 17.497], [7.242, 0.651, 15.206], [8.398, 4.318, 17.282], [4.915, 1.021, 11.887], [8.705, 9.003, 15.008], [3.846, 7.567, 12.367], [8.736, 5.638, 12.015], [6.645, 6.088, 16.771], [5.325, 9.173, 13.23]]}, "structure_after_r2SCAN": {"cell_angstrom": [10.5, 10.5, 28.0], "elements": "Si Si Si Si O Si O O O O O O O O Si O Si O O O O Si Si O Si O Si Si O Si O Si O O Si O O Si Si O Si O O O Si O Si O O O O O O O O Si O O O Si O O O O O O Si O O O Si O O O O Hf Hf Hf O O Hf O Hf O Hf O O Hf O O Hf Hf O O Hf Hf O O Hf Hf O O O O Hf O O Hf O Hf O O Hf O O O O O O O Hf O O O O Hf Hf O O O O O Hf Hf O O O O O O O O Hf Hf Be O Be O O Be Be O Y O O Y O O O Y O Y", "tags": "101101010100101010011001100100000010100100011100110111110010110101011110122222222111122111122121111111221112212121212212111211212211122212122222111111111111111111", "positions_angstrom": [[5.888, 1.272, 10.587], [0.029, 0.477, 6.052], [3.244, 1.187, 12.261], [1.258, 1.006, 9.696], [0.359, 4.674, 5.413], [8.86, 2.244, 10.782], [9.82, 3.483, 7.435], [8.381, 3.412, 9.758], [0.684, 6.24, 7.622], [7.905, 7.21, 10.959], [0.181, 1.954, 5.4], [3.672, 9.9, 7.704], [10.365, 7.501, 9.874], [10.15, 7.222, 5.424], [4.614, 3.881, 9.316], [7.643, 7.976, 5.502], [10.33, 6.174, 8.968], [6.54, 6.491, 7.3], [8.519, 3.264, 5.132], [5.54, 0.232, 9.378], [5.997, 7.139, 14.164], [5.299, 6.483, 8.312], [2.772, 0.63, 7.103], [3.206, -0.057, 13.312], [8.035, 8.836, 10.973], [7.267, 3.893, 7.354], [9.726, 9.904, 8.573], [2.154, 5.222, 10.435], [4.418, 3.445, 7.803], [9.18, 8.419, 5.928], [9.658, 9.838, 5.252], [4.358, 3.107, 6.233], [4.987, 6.878, 5.221], [2.139, 1.494, 8.331], [8.305, -0.241, 15.002], [1.559, 10.446, 6.26], [7.495, 1.364, 10.912], [0.732, 6.16, 5.992], [6.57, 6.749, 5.711], [5.296, 8.039, 8.817], [3.713, 6.039, 5.884], [9.44, 8.628, 7.547], [3.912, 6.239, 7.488], [5.463, 2.784, 10.112], [4.573, 9.473, 9.013], [2.64, 6.735, 10.08], [8.556, 4.02, 8.309], [9.779, 0.637, 7.496], [8.469, 9.703, 9.584], [6.711, 9.422, 11.658], [2.232, 6.563, 5.491], [10.319, 1.73, 10.213], [5.405, 5.317, 9.428], [-0.008, 6.661, 12.367], [7.449, 3.034, 14.955], [0.061, 7.987, 11.473], [7.074, 5.351, 5.061], [8.817, 5.601, 8.632], [9.021, 3.096, 12.151], [9.993, 3.36, 5.824], [0.589, 5.044, 9.944], [2.294, 1.022, 10.923], [3.708, 4.437, 5.536], [0.681, 10.025, 9.299], [3.584, 1.677, 6.144], [2.316, 5.046, 12.033], [7.146, 3.866, 5.73], [3.088, 4.077, 9.818], [3.668, 9.212, 10.334], [9.447, 9.103, 11.811], [2.908, 8.014, 11.078], [5.812, 2.971, 5.499], [10.007, 3.789, 15.93], [0.19, 6.157, 22.581], [7.194, 6.157, 22.574], [3.694, 10.038, 21.104], [5.443, 2.203, 22.204], [7.193, 10.04, 21.105], [5.443, 3.673, 20.812], [8.945, 6.202, 20.619], [8.942, 2.202, 22.211], [4.727, 0.53, 16.587], [0.632, 5.594, 15.174], [8.83, 5.998, 16.69], [5.729, 6.364, 18.454], [5.444, 6.201, 20.618], [8.944, 3.674, 20.82], [9.32, 2.901, 14.188], [1.913, 9.991, 15.899], [2.137, 8.166, 17.721], [5.325, 1.032, 18.572], [7.194, 4.788, 21.101], [7.189, 3.35, 22.632], [0.115, 5.143, 18.972], [0.193, 4.79, 21.107], [3.623, 9.335, 17.072], [9.387, 2.501, 17.952], [7.268, 4.96, 18.922], [3.16, 3.604, 17.403], [0.416, 9.015, 16.908], [9.25, 0.913, 14.289], [3.885, 8.701, 15.03], [1.94, 0.954, 20.622], [1.942, 8.926, 20.82], [8.912, 0.681, 18.451], [7.213, 7.603, 18.601], [8.988, -0.296, 16.54], [0.191, 10.04, 21.107], [5.445, 0.95, 20.621], [7.732, 6.778, 15.134], [1.939, 6.204, 20.623], [8.612, 5.446, 13.981], [3.693, 4.789, 21.103], [2.87, 2.586, 12.907], [3.695, 6.155, 22.577], [2.476, 5.976, 14.353], [8.942, 8.925, 20.815], [3.694, 3.348, 22.63], [0.039, -0.328, 18.733], [5.444, 8.922, 20.814], [5.78, 1.968, 15.58], [7.117, -0.01, 18.992], [0.234, 7.505, 15.571], [0.192, 0.908, 22.582], [1.881, 5.353, 16.773], [8.878, 6.541, 18.632], [1.943, 2.202, 22.207], [6.653, 2.116, 17.316], [7.192, 8.599, 22.632], [0.19, 8.6, 22.632], [3.612, 5.31, 18.747], [-0.06, 7.641, 18.369], [1.677, 6.362, 18.547], [1.942, 7.453, 22.208], [3.694, 8.597, 22.631], [0.193, 3.35, 22.634], [0.6, 3.978, 13.704], [7.193, 0.907, 22.581], [3.945, 10.077, 18.918], [3.692, 0.906, 22.576], [1.943, 3.675, 20.818], [8.942, 0.953, 20.625], [5.443, 7.451, 22.204], [8.942, 7.451, 22.205], [1.932, 3.773, 12.969], [4.666, 7.634, 17.319], [0.136, 2.968, 17.159], [4.181, 2.593, 18.69], [1.523, 8.642, 11.608], [2.782, 6.244, 12.918], [2.767, 9.733, 14.613], [4.394, 3.417, 15.82], [4.367, 6.505, 15.425], [1.57, 2.589, 17.211], [6.726, 0.23, 14.736], [7.924, 3.932, 17.027], [4.879, 1.039, 11.865], [8.24, 8.675, 14.628], [3.681, 7.42, 12.374], [8.824, 5.492, 11.816], [6.252, 5.715, 16.479], [5.431, 9.134, 13.352]]}, "run_times": ["melt and quench of 2 cells with the learned potential PET-MAD, 64 runs (162 atoms): 2,547 to 5,842 s each on 4 vCPUs (AMD EPYC, Intel Xeon).", "r²SCAN relaxation, 128 runs (162 atoms): 96 to 943 s each on 16 vCPUs (AMD EPYC, Intel Xeon).", "HSE06 single point, 4 runs (162 atoms): 410 to 901 s each on 16 vCPUs (AMD EPYC, Intel Xeon)."]}